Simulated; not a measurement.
{"formula": "Ca3CuAl3Si2", "space_group": "P-62m", "property": "relaxed structure and formation energy", "method": {"name": "r²SCAN", "program": "dft", "known_error": "On alloys and other crystals with few anions or none in our tests, it missed measured formation enthalpies by 0.05 eV per atom and volumes by 1.5% on average. Its competing phases and elements may have used any of our builds. Put on one zero, their energies agreed within 0.13 meV per atom in nine of ten, but about one magnetic run in fifty ended in another state."}, "notes": ["A learned potential took the relaxation's first steps, and DFT finished it. No distortion of lower symmetry was looked for, except any that an order of spins or orbitals brings, so the crystal may be unstable against one.", "The hull is built from a list of measured and predicted phases of these elements, in the same method. Most of those were relaxed by a learned potential and then loosely by DFT, which in a few left the potential's cell as it was.", "In our tests the cohesive energies of 22 transition metals missed by 0.4 eV per atom on average, and a compound carries its elements' errors in proportion.", "The states at the Fermi level are averaged over about 0.1 eV.", "The formation energy is relative to fcc Ca, fcc Cu, fcc Al and diamond Si.", "Our list of phases has no other structure of this formula, so none was compared."], "structure": {"cell": {"a": 6.894, "c": 4.342}, "sites": [["Ca", "3f", 0.4201, 0, 0], ["Cu", "1a", 0, 0, 0], ["Al", "3g", 0.7632, 0, 0.5], ["Si", "2d", "1/3", "2/3", 0.5]], "relaxed_in": "r²SCAN", "before_relaxation": {"source": "a calculated one from the Alexandria database", "space_group": "P-62m", "cell": {"a": 6.91, "c": 4.362}, "sites": [["Ca", "3f", 0.421, 0, 0], ["Cu", "1a", 0, 0, 0], ["Al", "3g", 0.7619, 0, 0.5], ["Si", "2d", "1/3", "2/3", 0.5]]}}, "values": {"formation_energy_eV_per_atom": -0.447, "energy_above_hull_meV_per_atom": 15, "cohesive_energy_eV_per_atom": 3.81, "band_gap_eV": 0.0, "states_at_fermi_level_per_eV_per_atom": 0.22, "unenhanced_sommerfeld_coefficient_mJ_per_K2_per_mol_of_atoms": 0.51, "density_g_per_cm3": 2.98, "volume_Å3_per_atom": 19.86, "magnetic_order": "none", "dimensions_of_bonding": 3, "is_polar": false, "nearest_neighbours_Å": {"Al–Si": 2.69, "Cu–Al": 2.72, "Ca–Cu": 2.9}, "neighbours": {"Ca": "1 Cu at 2.90 Å, 4 Si at 3.00 Å, 6 Al (2 at 3.21 and 4 at 3.32 Å) and 4 Ca at 3.58 Å", "Cu": "6 Al at 2.72 Å and 3 Ca at 2.90 Å", "Al": "2 Si at 2.69 Å, 2 Cu at 2.72 Å, 2 Al at 2.83 Å and 6 Ca (2 at 3.21 and 4 at 3.32 Å)", "Si": "3 Al at 2.69 Å and 6 Ca at 3.00 Å"}, "shortest_distances_of_other_pairs_Å": {"Si–Si": 3.98}, "lowest_mixture_of_other_formulas": [{"formula": "CaSi", "space_group": "Cmcm", "share_of_atoms": 0.444, "formation_energy_eV_per_atom": -0.609, "structure_is_from": "the Materials Project"}, {"formula": "CaCu2Al5", "space_group": "Immm", "share_of_atoms": 0.222, "formation_energy_eV_per_atom": -0.323, "structure_is_from": "Alexandria"}, {"formula": "CaAl2", "space_group": "Fd-3m", "share_of_atoms": 0.167, "formation_energy_eV_per_atom": -0.363, "structure_is_from": "the Materials Project"}, {"formula": "CaCu2Al3", "space_group": "P6/mmm", "share_of_atoms": 0.167, "formation_energy_eV_per_atom": -0.358, "structure_is_from": "Alexandria"}], "energy_above_that_mixture_meV_per_atom": 15}, "notes_on_the_results": {"notes": ["No moments survive from a start with parallel spins.", "Its electrons could fill whole bands, but these overlap the next by at least 0.76 eV."]}, "run_times": {"relaxation_and_ground_state": ["The learned potential PET-MAD, first guess at the structure, which DFT may not use (9 atoms): 16 s on 4 vCPUs (AMD EPYC).", "r²SCAN single point, 4 runs (9 atoms): from 10 s (200 k-points, light settings) to 22 s (588 k-points) on 4 vCPUs (AMD EPYC), summing to 66 s.", "r²SCAN relaxation (9 atoms, 324 k-points, 4 steps): 8 s on 16 vCPUs (AMD EPYC).", "r²SCAN single point with band energies (9 atoms, 324 k-points, bands at 130 k-points): 6 s on 16 vCPUs (AMD EPYC).", "Together these used 9.2 vCPU-minutes."]}}